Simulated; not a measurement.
{"formula": "ScTiCoRu", "space_group": "P4mm", "property": "electric field gradients and quadrupole couplings", "method": {"name": "r²SCAN", "program": "dft", "known_error": "In our tests on 74 crystals, none a known magnet or with a U, 83 quadrupole couplings lay typically 10% from the measured ones, but small ones can be far off, and in four salts with nearly degenerate d orbitals Fe's Mössbauer splittings were mostly 1.6 to 3 times too large."}, "notes": ["The gradients are for atoms at rest. Vzz is the tensor's principal value of largest size. A coupling is the size of eQVzz/h, for the isotope's tabulated quadrupole moment Q (Stone, IAEA, INDC(NDS)-0833, 2021).", "The gradients are those of the magnetic state, whose order, uneven filling of the orbitals or slight distortion can give a site a gradient or an asymmetry that the structure's symmetry forbids. Where it makes a site's atoms differ, the largest is given. An NQR line leaves out the hyperfine field of that order, which would split it.", "The remaining notes are on the crystal's structure and ground state.", "r²SCAN puts the magnetic metals Cr, Fe and Co too low in energy beside many of their compounds, so one that has been made can seem unstable, most of all where that element is among its competing phases.", "r²SCAN can give a metal moments that are too large, or that the real one lacks, and can choose the wrong order."], "caution": "Some of these results are doubtful; see the notes after them.", "values": {"sites": {"Sc": {"Vzz_1e21_V_per_m2": -0.02}, "Ti": {"Vzz_1e21_V_per_m2": 1.12, "asymmetry": 0.0, "isotope": "49Ti", "quadrupole_coupling_size_MHz": 6.7, "highest_NQR_line_MHz": 1.44}, "Co": {"Vzz_1e21_V_per_m2": -1.65, "asymmetry": 0.0, "isotope": "59Co", "quadrupole_coupling_size_MHz": 16.8, "highest_NQR_line_MHz": 3.6}, "Ru": {"Vzz_1e21_V_per_m2": 2.67, "asymmetry": 0.0, "isotope": "101Ru", "quadrupole_coupling_size_MHz": 29.7, "highest_NQR_line_MHz": 8.91}}}, "structure": {"cell": {"a": 3.104, "c": 6.184}, "sites": [["Sc", "1a", 0, 0, 0], ["Ti", "1a", 0, 0, 0.4946], ["Co", "1b", 0.5, 0.5, 0.263], ["Ru", "1b", 0.5, 0.5, 0.7264]], "relaxed_in": "r²SCAN", "starting_structure": "a calculated one from the Alexandria database"}, "ground_state": {"method": "r²SCAN", "program": "dft", "energy_above_hull_meV_per_atom": 15, "magnetic_order": "antiferromagnetic", "kind_of_order_is_decided_in_this_method": false}, "notes_on_the_results": {"notes": ["At Sc, a coarser mesh of k-points changes the gradient by 97%.", "At Ti, Co and Ru, a coarser mesh of k-points may change the gradient by up to a quarter, or by 0.04 × 10²¹ V/m² where it is small.", "At Sc the asymmetry comes out as 0.00, with Vzz along c (towards a neighbouring Ti), and 45Sc's coupling and highest NQR line as 0.127 and 0.027 MHz. Only Vzz is given as a value, and it shows only that the gradient is near zero, since in a metal so small a one may be mostly the k-mesh's noise.", "The remaining notes are on the crystal's structure and ground state.", "The magnetic order is undecided, since the lowest states are too close to rank with confidence."]}, "run_times": {"this_property": ["r²SCAN single point with electric field gradients, 2 runs (8 atoms, spin-polarised): 76 s (1,600 k-points) and 88 s (3,380 k-points) on 16 vCPUs (AMD EPYC)."]}}